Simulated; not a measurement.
{"formula": "MgSiO3", "space_group": "C2/c", "property": "core-level binding energy in X-ray photoemission", "of": {"line": "O 1s"}, "method": {"name": "HSE06 without the valence electrons' spin–orbit coupling, with a core electron taken out of one atom in a supercell of 60 atoms, and the valence electrons relaxed (ΔSCF)", "program": "dft", "known_error": "In our tests without moments, this calculation in HSE06 missed 25 measured lines of B to Ti by 0.45 eV on average, mostly on the low side."}, "notes": ["The hole leaves the supercell charged. The DFT code adds 0.87 eV for its periodic images, with the electrons' permittivity of 2.8 that it gives in r²SCAN.", "Counted from the valence band's top, an energy tells as much of that top as of the atom's charge, and a spectrum that is counted from the Fermi level would lie higher.", "The sites of O are numbered as the structure lists them, and a value without a site is the mean over its atoms.", "The energies are the calculation's own, with no measured line to set their scale. In the supercell, the DFT code's search for a lower state of the electrons was off. Satellites, vibrations and surfaces are left out.", "The remaining notes are on the crystal's structure and ground state.", "A real form can lie above another if it is made at high pressure or temperature. DFT can also misrank two forms, as r²SCAN puts rutile above anatase, and hcp Co above bcc.", "The gap in r²SCAN is typically 20 to 30% too narrow, by our tests."], "values": {"binding_energy_from_the_valence_band_top_eV": 527.78, "binding_energy_from_the_valence_band_top_by_site_eV": {"O1": 527.07, "O2": 527.6, "O3": 528.66}, "counted_from": "the valence band's top"}, "structure": {"cell": {"a": 9.39, "b": 8.818, "c": 4.993, "beta": 102.45}, "sites": [["Mg", "4e", 0, 0.0958, 0.25], ["Mg", "4e", 0, 0.7286, 0.25], ["Si", "8f", 0.2017, 0.4095, 0.2853], ["O", "8f", 0.1211, 0.2656, 0.1322], ["O", "8f", 0.1218, 0.0916, 0.6408], ["O", "8f", 0.1469, 0.4419, 0.5785]], "relaxed_in": "r²SCAN", "starting_structure": "a calculated one from the Materials Project"}, "ground_state": {"method": "r²SCAN", "program": "dft", "energy_above_hull_meV_per_atom": 9, "magnetic_order": "none"}, "notes_on_the_results": {"notes": ["The same calculation in plain r²SCAN gives a mean of 529.32 eV. Part of that difference is the core's own, and alike in all of the element's crystals.", "The remaining notes are on the crystal's structure and ground state.", "The crystal lies 9 meV per atom above another structure of this formula, a measured one (COD 1548551) in space group P2_1/c."]}, "run_times": {"this_property": ["HSE06 single point (20 atoms, 27 k-points): 9 s on 16 vCPUs (AMD EPYC).", "r²SCAN DFPT permittivity and Born charges with their ground state (20 atoms, 48 k-points, further k-points of its own for the field's response): 8 s on 16 vCPUs (AMD EPYC).", "pydefect, image-charge correction: 2 s on 4 vCPUs (AMD EPYC).", "HSE06 ΔSCF core-level binding energy from a ground state and a spin-polarised core-hole run, 3 runs (60 atoms, 9 k-points): 12 to 17 min each on 16 vCPUs, summing to 43 min.", "r²SCAN single point (20 atoms, 27 k-points): 7 s on 4 vCPUs (AMD EPYC).", "r²SCAN ΔSCF core-level binding energy from a ground state and a spin-polarised core-hole run, 3 runs (60 atoms, 9 k-points): 30 to 67 s each on 16 vCPUs, summing to 2.5 min.", "Together these used 12 vCPU-hours."]}}